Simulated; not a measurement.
{"formula": "Ti4MnIr5", "space_group": "P4/mmm", "property": "magnetocrystalline anisotropy and orbital moments", "method": {"name": "r²SCAN with spin–orbit coupling, in the projected form, by second variation, summed by tetrahedra", "program": "dft", "known_error": "On 20 ferromagnetic metals in our tests, given their measured structures and orders, it had the measured easy direction for 16 and the anisotropy constant within a factor of two for 10, but another order can reverse its sign. r²SCAN has no unique form for spins that can tilt. On 60 random magnets with small cells, in the DFT code but with smearing, older PAW data and coarser k-meshes, the spin–orbit part in its multicollinear form, which we trust less, differed from the projected form's by a median of 21%, and had the other sign for 6. In the projected form, second variation came within 10% of self-consistent runs for 56 of the 58 of those that had both."}, "notes": ["These values belong to the calculated collinear order, which may well not be the real one, and another order would have others.", "With so heavy an element, second variation can be a third off a self-consistent result.", "The anisotropy is for 0 K, and includes the dipolar energy. We haven't tested the orbital moments against measurements.", "An element's sites are numbered as they come in the structure.", "The remaining notes are on the crystal's structure and ground state.", "r²SCAN can give a metal moments that are too large, or that the real one lacks, and can choose the wrong order."], "caution": "The crystal's structure or ground state is in some doubt; see the notes after the results.", "structure": {"cell": {"a": 3.167, "c": 14.768}, "sites": [["Ti", "2g", 0, 0, 0.1965], ["Ti", "2g", 0, 0, 0.3999], ["Mn", "1a", 0, 0, 0], ["Ir", "1d", 0.5, 0.5, 0.5], ["Ir", "2h", 0.5, 0.5, 0.1024], ["Ir", "2h", 0.5, 0.5, 0.3008]], "relaxed_in": "r²SCAN", "starting_structure": "a calculated one from the Alexandria database"}, "values": {"anisotropy_constant_MJ_per_m3": -6.2, "anisotropy_energy_meV_per_magnetic_atom": -5.7, "easy_plane_at_right_angles_to": "c", "direction_is_clear_of_the_k_point_error": true, "field_that_turns_it_out_of_the_plane_T": 39, "spin_magnetisation_T": 0.4, "orbital_moments_μB": {"spins along c": {"Ti1": 0.0, "Ti2": 0.0, "Mn": 0.032, "Ir1": 0.01, "Ir2": 0.071, "Ir3": 0.004}, "spins along a": {"Ti1": 0.004, "Ti2": 0.004, "Mn": 0.042, "Ir1": 0.004, "Ir2": 0.046, "Ir3": 0.0}}}, "ground_state": {"method": "r²SCAN", "program": "dft", "energy_above_hull_meV_per_atom": 55, "magnetic_order": "ferromagnetic", "kind_of_order_is_decided_in_this_method": false}, "notes_on_the_results": {"notes": ["Spin–orbit coupling is added to the collinear state by second variation. In r²SCAN the spin moments within atomic spheres are Ti1 0.05, Mn 3.98, Ir1 −0.05, Ir2 0.48 μB. The magnetic atoms are taken to be those of Mn.", "The spins lie in the plane at right angles to c. Along c they cost 5.73 meV per magnetic atom more, so K = −6.20 MJ/m³, to within about 0.13 from the k-points and how they are summed.", "In meV per magnetic atom, the energy along a less that along c is made of −5.60 from spin–orbit coupling in second variation with smearing, +0.03 from removing the smearing and −0.17 from the dipolar fields between the atoms (without a sample's shape). Half the change in each element's spin–orbit energy is Ti +0.03, Mn +0.14, Ir −5.28. That splits what two elements cause together equally between them, and would add up to the first part if second order were exact.", "Orbital moments are means over a site's atoms, projected on orthogonalised (Löwdin) atomic orbitals, in second variation, and positive where parallel to the atom's spin.", "As a magnet it has no easy axis, and so no magnetic hardness.", "The dipolar part is summed over the spin density of the run without spin–orbit coupling. It leaves out each atom's field on itself, taking an atom to be all the points that lie nearest to it.", "In its projected form, r²SCAN sees the spin density only along the direction that is being tested, so a tilt of the spins away from that direction has no exchange field.", "The finest k-mesh has 2,304 points. The directions' energies are summed on it by tetrahedra, which have no smearing but converge more slowly with the k-mesh. The density, the spin and orbital moments and the elements' shares have a Gaussian smearing of 0.1 eV. The PAW data and the cutoff, of 627 eV, are the defaults of the DFT code.", "The remaining notes are on the crystal's structure and ground state.", "The magnetic order is undecided, since the lowest states are too close to rank with confidence."]}, "run_times": {"this_property": ["r²SCAN single point (10 atoms, 288 k-points, spin-polarised): 56 s on 4 vCPUs (Intel Xeon).", "NumPy and SciPy, dipolar sum over the spin density: 10 s on 4 vCPUs (Intel Xeon).", "r²SCAN single point with force-theorem magnetic anisotropy, continued from the converged state (10 atoms, 288 k-points, 2,304-point k-mesh for the non-self-consistent bands, spin-polarised): 5.4 min on 4 vCPUs (Intel Xeon).", "Together these used 26 vCPU-minutes."]}}